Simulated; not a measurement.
{"fragment": "cyclo[CH2CH2CH2CH2CH2CH2CH2CH2]", "formula": "C8H16", "face": "Pt(111)", "about": "Part of a network of reactions for the thermal atomic layer deposition of Pt on itself. The slab was cut from the crystal at rev-vdW-DF2's lattice (a = 3.954 Å), and is 6.8 Å thick, with its lowest 50% of atoms held. In rev-vdW-DF2's tests of this slab with Cl, CO and an adatom, a finer k-mesh than the energies' moved an energy of adsorption by up to 0.02 eV (1.5%), a wider cell (where the site was the same) by 0.03 eV (1.7%), and more held layers by 0.04 eV (2.7%), where the percentages are of those energies' mean size.", "method": "Plane-wave PAW DFT. rev-vdW-DF2 made the structures and vibrations, from starts that learned potentials proposed, and r²SCAN+rVV10, optB88-vdW and RPBE are single points on those structures. optB88-vdW is close kin to rev-vdW-DF2, so their agreement shows little, and RPBE has no dispersion, so it binds large fragments too weakly. A star marks what is adsorbed. Each fragment is alone in its cell on a clean face, where a film that grows is crowded and rough. Energies are electronic, with no zero-point energy unless they say so. The slab is Pt76, with its lowest 38 atoms held, in a cell of 1.29 nm² by 25 Å, with a dipole correction. Its k-mesh is 2×2 shifted for structures and 3×3 shifted for energies, which are extrapolated from a Gaussian smearing of 0.2 eV. Each energy had a search for lower electronic states. rev-vdW-DF2's also tested for a magnet, and the other methods have spin only where it found one. Free molecules and solids were relaxed in rev-vdW-DF2 too, in cells and meshes of their own, and each method has one cutoff for them and the slab. Atoms count as bonded within 1.22 times the sum of their covalent radii plus 0.1 Å, and hollows of different stacking aren't told apart. Wavenumbers are with the slab held still, so by the reduced mass the stretch of a bond to one of its atoms is too low, by up to about half where that atom is much the lighter.", "search": "The learned potential PET-MAD relaxed 112 starts, which were made by docking it at random sites. It then tried 96 changes to the lowest. Another learned potential relaxed 144 more starts. DFT relaxed 5 of the proposed structures.", "known_errors": ["Against 9 binding energies of H, O and small molecules on Ru, Rh and Ir, derived from measurements, the mean absolute error was 0.33 eV (29% of the mean size) in rev-vdW-DF2, 0.49 (43%) in r²SCAN+rVV10, 0.33 (29%) in optB88-vdW and 0.29 (25%) in RPBE. In rev-vdW-DF2, all of them were too strong. RPBE's error is mostly that of NH₃ and two alkanes, which it binds too weakly or not at all. In rev-vdW-DF2, 7 differences between them of over 0.2 eV (0.61 on average) were 25% off, and 100% had the right sign. So rev-vdW-DF2 missed our pass mark (0.2 eV and 25%, with differences under 50% off and 85% right in sign). Trends between faces are barely tested. No measured case had a halogen, a precursor or a large ligand, or was on Mo or a compound.", "A random 75 early fragments were searched again, about three times as hard and from another seed. In rev-vdW-DF2 that found a state over 0.1 eV lower (3% of a mean formation energy) in 6 of them, by at most 0.8 eV. The larger ones among them had had about 50 to 65 starts on PET-MAD, where later ones have 112."], "adsorption_energy_eV": {"reaction": "cyclo[CH2CH2CH2CH2CH2CH2CH2CH2](g) → cyclo[CH2CH2CH2CH2CH2CH2CH2CH2]*", "rev-vdW-DF2": -0.84, "r²SCAN+rVV10": -1.08, "optB88-vdW": -0.98, "RPBE": 0.46, "range": "1.54 eV, 183% of their mean size (0.24 eV without RPBE)", "signs": "differ, but only by RPBE's"}, "formation_energy_eV": {"reaction": "8 CH4(g) → cyclo[CH2CH2CH2CH2CH2CH2CH2CH2]* + 8 H2(g)", "rev-vdW-DF2": 4.62, "r²SCAN+rVV10": 5.11, "optB88-vdW": 4.48, "RPBE": 7.25, "range": "2.77 eV, 52% of their mean size (0.63 eV without RPBE)", "signs": "agree"}, "desorption": {"about": "Whole, by detailed balance with an ideal gas, assuming that every collision sticks with no barrier, on 15 sites a nm². It may react sooner. The adsorbate's atoms vibrate harmonically on a rigid slab, with imaginary modes and those under 50 cm⁻¹ raised to that, which understates the entropy of what is loosely bound.", "°C": [200, 300, 400], "rev-vdW-DF2_zero_point_change_on_adsorbing_eV": -0.08, "free_energy_of_adsorption_at_10_Pa_eV": {"rev-vdW-DF2": [0.35, 0.6, 0.85], "r²SCAN+rVV10": [0.11, 0.37, 0.62], "optB88-vdW": [0.21, 0.47, 0.72]}, "log10_rate_constant_per_s": {"rev-vdW-DF2": [7.6, 9.2, 10.2], "r²SCAN+rVV10": [5.1, 7.1, 8.4], "optB88-vdW": [6.2, 7.9, 9.2], "range": [2.5, 2.1, 1.8]}, "unbound_at_this_structure_or_too_weakly_bound_for_a_rate_in": ["RPBE"]}, "in_rev-vdW-DF2": {"bonded": "no bond to the slab", "bonds_to_the_slab_Å": "none, and the nearest contact is 2.21 Å", "own_bonds_Å": {"C1–C4": 1.53, "C4–C7": 1.54, "C7–C10": 1.54, "C10–C13": 1.53, "C13–C16": 1.53, "C16–C19": 1.54, "C1–C22": 1.53, "C19–C22": 1.54}, "bader_charge_e": 0.11, "bader_charges_e": {"C1": 0.03, "C4": 0.05, "C7": 0.04, "C10": 0.02, "C13": 0.05, "C16": 0.03, "C19": 0.05, "C22": 0.05}, "work_function_eV": {"clean": 5.95, "with_it": 5.26}, "largest_move_of_a_slab_atom_Å": 0.02, "wavenumbers_cm-1": "34 38 48 74 78 91 145 211 220 236 290 317 358 437 471 523 683 739 751 782 791 830 853 926 948 954 968 1025 1063 1077 1086 1106 1108 1150 1181 1185 1224 1237 1260 1268 1284 1292 1316 1324 1328 1340 1346 1348 1362 1369 1390 1401 1416 1424 1430 1456 2577 2617 2654 2836 2883 2893 2909 2924 2925 2933 2937 2941 2951 2956 2967 2974", "structure_Å": "C1 0.00 0.00 3.15; H2 0.31 -0.47 2.18; H3 -0.63 0.86 2.86; C4 1.25 0.55 3.83; H5 1.71 1.26 3.12; H6 0.95 1.15 4.71; C7 2.34 -0.45 4.27; H8 3.23 0.14 4.52; H9 2.04 -0.95 5.20; C10 2.72 -1.53 3.24; H11 3.82 -1.65 3.23; H12 2.48 -1.15 2.20; C13 2.10 -2.91 3.41; H14 2.40 -3.30 4.41; H15 2.57 -3.59 2.67; C16 0.58 -3.06 3.28; H17 0.27 -2.73 2.25; H18 0.35 -4.14 3.30; C19 -0.27 -2.33 4.33; H20 0.33 -2.19 5.24; H21 -1.11 -2.99 4.63; C22 -0.89 -0.99 3.89; H23 -1.33 -0.49 4.77; H24 -1.75 -1.22 3.22"}, "run_times": ["a search for a fragment's poses with the learned potential PET-MAD (100 atoms): 1,056 s on 16 vCPUs (Intel Xeon).", "relaxations with a learned potential, and not DFT (100 atoms): 28 s on one shared H100.", "rev-vdW-DF2 relaxation of a slab, 6 runs (76 to 100 atoms): 85 to 530 s each on 16 vCPUs (AMD EPYC, Intel Xeon).", "rev-vdW-DF2 single point on a slab, with a search for lower electronic states, 3 runs (76 to 100 atoms): 26 to 1,231 s each on 16 vCPUs (AMD EPYC, Intel Xeon).", "r²SCAN+rVV10 single point on a slab, with a search for lower electronic states, 2 runs (76 to 100 atoms): 201 to 251 s each on 16 vCPUs (AMD EPYC).", "optB88-vdW single point on a slab, with a search for lower electronic states, 2 runs (76 to 100 atoms): 106 to 115 s each on 16 vCPUs (AMD EPYC).", "RPBE single point on a slab, with a search for lower electronic states, 2 runs (76 to 100 atoms): 88 to 98 s each on 16 vCPUs (AMD EPYC, Intel Xeon).", "rev-vdW-DF2 force constants of an adsorbate by finite differences in the DFT code, 4 runs (100 atoms): 1,164 to 1,951 s each on 16 vCPUs (Intel Xeon)."]}